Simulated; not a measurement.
{"formula": "Au2GaBi", "space_group": "C2/m", "property": "Bader charges", "method": {"name": "r²SCAN, with Bader's analysis of the density", "program": "our DFT code", "known_error": "In our tests on over 100 crystals, our DFT code's and VASP's mean charges of an element differed by 0.01 e in the median, and by about 0.3 e at most, in perchlorates, where our DFT code's match a calculation with all the electrons."}, "notes": ["A Bader charge is not an oxidation state: in a salt it's usually smaller, and in an alloy it also counts how the atoms share the space.", "Our own script averages the atoms' charges, and gives any maximum of the density on a bond between two like atoms of a non-metal or metalloid to those atoms.", "Electrons between the atoms, as in an electride, count as an atom's unless the density has a maximum there.", "The values leave out spin–orbit coupling."], "values": {"mean_charges_e": {"Au": -0.63, "Ga": 0.66, "Bi": 0.59}, "mean_basin_volumes_Å3": {"Au": 23.8, "Ga": 14.0, "Bi": 25.1}}, "structure": {"cell": {"a": 7.595, "b": 3.73, "c": 6.389, "beta": 106.42}, "sites": [["Au", "4i", 0.2631, 0, 0.8038], ["Ga", "2a", 0, 0, 0], ["Bi", "2d", 0, 0.5, 0.5]], "relaxed_in": "r²SCAN", "starting_structure": "a calculated one from the Alexandria database"}, "ground_state": {"method": "r²SCAN", "program": "our DFT code", "energy_above_hull_meV_per_atom": 62, "magnetic_order": "none"}, "run_times": {"this_property": ["Our DFT code, r²SCAN single point with Bader charges (4 atoms, 2,592 k-points): 23 s on 16 vCPUs (Intel Xeon)."]}}